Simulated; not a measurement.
{"formula": "C15H13MnN2O4", "space_group": "P-1", "property": "refractive index and optical absorption", "method": {"name": "r²SCAN+rVV10 by independent particles, moved to HSE06's gap, without excitons, local fields, phonons or spin–orbit coupling", "program": "dft", "known_error": "In our tests on three crystals of molecules or rare-gas atoms the refractive index was 6 to 9% too high, partly because their relaxed cells are denser than the measured ones."}, "notes": ["The onsets rest on HSE06's gap, which is too narrow in such crystals, and leave out excitons, which lower a real edge and so take back much of that error, or reverse it. In our two tests, that gap lay 0.3 and 0.4 eV above the measured edge of absorption.", "Coordinates of k are in the reciprocal axes of the conventional cell.", "The remaining notes are on the crystal's structure and ground state.", "In a crystal of molecules, the gap in r²SCAN+rVV10 was typically 35 to 45% narrower than by G₀W₀ in our tests."], "structure": {"cell": {"a": 6.725, "b": 8.151, "c": 14.07, "alpha": 74.24, "beta": 82.62, "gamma": 68.54}, "sites": [["N", "2i", 0.0774, 0.3884, 0.3464], ["N", "2i", 0.3425, 0.4591, 0.2062], ["H", "2i", 0.0346, 0.7927, 0.7941], ["H", "2i", -0.0128, 0.4261, 0.1658], ["H", "2i", 0.0166, 0.8047, 0.5492], ["H", "2i", 0.1031, 0.5982, 0.9988], ["H", "2i", 0.0772, 0.831, 0.948], ["H", "2i", 0.0946, 0.2276, 0.9518], ["H", "2i", 0.0626, 0.8998, 0.199], ["H", "2i", 0.1474, 0.1574, 0.6867], ["H", "2i", 0.3174, 0.5848, 0.4808], ["H", "2i", 0.3894, 0.2498, 0.5519], ["H", "2i", 0.3358, 0.9414, 0.0686], ["H", "2i", 0.3859, 0.3351, 0.9739], ["H", "2i", 0.3924, 0.6388, 0.8809], ["Mn", "2i", 0.317, 0.2163, 0.2798], ["C", "2i", 0.0113, 0.2619, 0.0195], ["C", "2i", 0.0409, 0.5683, 0.3079], ["C", "2i", 0.0517, 0.6605, 0.5794], ["C", "2i", 0.0795, 0.2794, 0.1772], ["C", "2i", 0.1256, 0.2993, 0.6564], ["C", "2i", 0.1915, 0.6082, 0.2289], ["C", "2i", 0.1859, 0.7831, 0.18], ["C", "2i", 0.2214, 0.5355, 0.5415], ["C", "2i", 0.2597, 0.3512, 0.5807], ["C", "2i", 0.2463, 0.0232, 0.338], ["C", "2i", 0.3381, 0.8062, 0.1066], ["C", "2i", 0.4822, 0.8431, 0.6316], ["C", "2i", 0.4937, 0.9061, 0.7985], ["C", "2i", 0.4895, 0.4832, 0.1351], ["C", "2i", 0.5067, 0.3472, 0.9162], ["O", "2i", 0.1672, 0.2421, 0.0842], ["O", "2i", 0.1944, 0.8986, 0.3738], ["O", "2i", 0.3468, 0.8985, 0.5756], ["O", "2i", 0.369, 0.9841, 0.8503]], "relaxed_in": "r²SCAN+rVV10", "starting_structure": "a measured one from the Crystallography Open Database"}, "values": {"refractive_index_at_long_wavelengths": 1.89, "electronic_permittivity": 3.57, "refractive_index_at_589_nm": 1.98, "refractive_index_at_589_nm_by_polarisation": {"at 39° from c": 1.76, "nearly perpendicular to the ac plane": 2.04, "at 47° from a": 2.12}, "birefringence_at_long_wavelengths": 0.304, "birefringence_at_589_nm": 0.361, "abbe_number": 11, "onset_of_direct_absorption_at_1_per_μm_eV": 3.15, "onset_above_band_gap_eV": 0.03, "onset_of_direct_absorption_at_10_per_μm_eV": 3.17, "direct_absorption_at_589_nm_per_μm": 0, "efficiency_of_an_ideal_solar_cell_0.5_μm_thick_by_direct_absorption_percent": 2.3}, "ground_state": {"method": "r²SCAN+rVV10", "program": "dft", "energy_above_hull_meV_per_atom": 277, "magnetic_order": "none"}, "notes_on_the_results": {"notes": ["Every transition is moved up by 0.87 eV, which makes the least direct gap 3.15 eV, as in HSE06. The band gap in HSE06 is 3.12 eV, and without phonons nothing is absorbed between the two.", "The transition across r²SCAN+rVV10's least direct gap, at the zone-boundary point k = (0, 0.5, 0), is weak: its Kane energy 2|p|²/m is 0.23 eV, as a mean over polarisations. The first transition at that point whose mean Kane energy is 1 eV or more lies 1.42 eV higher. But absorption is strong just above that gap, so the transition across the least direct gap doesn't describe the edge.", "The polarisations' onsets lie close together: their spread, from where one reaches 1 per μm to where all do, is 0.08 eV.", "Up to 10 eV, the mean ε₂, smoothed by 0.1 eV, has 6 peaks, of which the lowest in energy and the most prominent are 1.9 at 3.3 eV, 4.5 at 4.4 eV, 3.7 at 6.2 eV and 4.5 at 6.7 eV.", "Sunlight (AM1.5G) offers 1.3 mA/cm² above the band gap of 3.12 eV, of which a film 500 nm thick on a mirror, with no reflection at its front, absorbs 0.9. With only the radiative loss of a perfect absorber with that gap, a film's efficiency would be 2.3%.", "The remaining notes are on the crystal's structure and ground state.", "Its volume ends 8% smaller than in the measured structure from which it began. The calculation leaves out thermal and zero-point expansion."]}, "run_times": {"this_property": ["HSE06 single point with band energies (70 atoms, 18 k-points, bands at 6 k-points): 77 s on 32 vCPUs (AMD EPYC).", "r²SCAN+rVV10 single point with independent-particle optics (70 atoms, 30 k-points, 300 bands, k·p interpolation between the k-points): 53 s on 16 vCPUs (AMD EPYC).", "r²SCAN+rVV10 single point with independent-particle optics (70 atoms, 30 k-points, 1 k-point for the optics, 101 empty bands): 42 s on 16 vCPUs (AMD EPYC).", "Together these used 66 vCPU-minutes."]}}